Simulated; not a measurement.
{"formula": "KTlMnF6", "space_group": "P-31c", "property": "effective masses", "method": {"name": "r²SCAN+U without spin–orbit coupling or phonons, as the bare bands' conductivity masses, averaged over each edge's carriers at 300 K", "program": "The DFT code and BoltzTraP2 26.3.1"}, "notes": ["A carrier's mass is the harmonic mean over directions.", "The distance to the next band is the least at one k-point, among the states within 0.1 eV of the edge.", "A density-of-states mass is that of one band with both spins which would hold as many carriers.", "The moments are held in their order, which a real crystal may have lost at 300 K. Another order, even of nearly the same energy, can halve or double a heavy mass.", "Values are capped at 50 mₑ. A heavier mass is only rough, and the interpolation's noise can make it far too light.", "These masses can depend strongly on the U, and with the same U two codes differed by a quarter in one of our tests. Real carriers in such a crystal may hop as small polarons, which are left out.", "Coordinates of k are in the reciprocal axes of the conventional cell.", "The remaining notes are on the crystal's structure and ground state.", "In our tests on five chlorides and bromides, the gap in r²SCAN with a U was up to 1.5 eV too narrow. We have tested no fluoride, whose gap may be several eV too narrow.", "r²SCAN+U can choose the wrong magnetic order, or give one to a crystal that really has none."], "caution": "Some of these results are doubtful; see the notes after them.", "values": {"electron_mass_mₑ": 0.92, "electron_masses_by_direction_mₑ": {"in the ab plane": 0.84, "along c": 1.2}, "electron_density_of_states_mass_mₑ": 0.59, "effective_density_of_conduction_states_at_300_K_per_cm3": 1.2e+19, "conduction_bottom_at": "Γ", "distance_to_the_next_conduction_band_of_its_spin_eV": 0.3, "distance_to_the_conduction_bottom_of_the_other_spin_eV": 0.07, "hole_mass_mₑ": 42, "hole_masses_by_direction_mₑ": {"in the ab plane": 30, "along c": "over 50"}, "hole_density_of_states_mass_mₑ": 20, "effective_density_of_valence_states_at_300_K_per_cm3": 2.3e+21, "valence_top_at": "near k = (0.65, −0.3, 0.28)", "distance_to_the_next_valence_band_of_its_spin_eV": 0.0, "distance_to_the_valence_top_of_the_other_spin_eV": 2.7}, "structure": {"cell": {"a": 5.791, "c": 10.893}, "sites": [["K", "2b", 0, 0, 0], ["Tl", "2c", "1/3", "2/3", 0.25], ["Mn", "2d", "2/3", "1/3", 0.25], ["F", "12i", 0.0069, 0.3748, 0.6459]], "relaxed_in": "r²SCAN+U (U = 1.7 eV on Mn)", "starting_structure": "a guess, made by putting other elements into a known structure and scaling its cell"}, "ground_state": {"method": "r²SCAN+U", "program": "dft", "energy_above_hull_meV_per_atom": 103, "magnetic_order": "ferromagnetic", "kind_of_order_is_decided_in_this_method": false}, "notes_on_the_results": {"notes": ["Holes, whose edge lies at a point near k = (0.65, −0.3, 0.28): 30.1 mₑ in the ab plane and 200 along c, with a harmonic mean of 41.9. Their density-of-states mass, that of one band with both spins which would hold as many carriers as all their valleys do, is 20.2 mₑ. At the edge's own wavevector, the next band of its spin lies 0.02 eV lower. Among the states within 0.1 eV of the edge, that vertical distance falls to zero. The other spin's edge lies about 2.70 eV lower.", "The gap of these bands, 1.59 eV, is well under HSE06's, 2.71, but HSE06 can overstate the gaps of such compounds, so either may be the nearer.", "The remaining notes are on the crystal's structure and ground state.", "The magnetic order is undecided, since the lowest states are too close to rank with confidence."], "on_the_method": {"known_error": "We have no test on magnets or on bands as narrow as its holes', whose masses depend strongly on the functional and the U, and whose real carriers often hop as small polarons."}}, "run_times": {"this_property": ["r²SCAN+U single point with band energies, 6 runs (18 atoms, 150 k-points, spin-polarised): from 11 s (bands at 1 k-point) to 81 s (bands at 320 k-points) on 16 vCPUs (Intel Xeon), summing to 4.2 min.", "BoltzTraP2, band interpolation and Boltzmann transport (18 atoms, 8 bands, 113 irreducible k-points): 4 s on 4 vCPUs (Intel Xeon).", "Together these used 67 vCPU-minutes."]}}